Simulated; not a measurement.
{"formula": "MnPt3Zn2", "space_group": "P4/mmm", "property": "altermagnetism and spin splitting", "method": {"name": "r²SCAN", "program": "dft", "known_error": "Its classing of a given order agreed with a second analysis for all 137 antiferromagnets in our tests, so it is as sure as the calculated order and structure."}, "notes": ["In the calculated order, spins are opposed in all of the Mn–Mn pairs at 2.86 Å and in none at 4.04 Å. The real crystal's pattern can be another.", "The values leave out spin–orbit coupling.", "The remaining notes are on the crystal's structure and ground state.", "r²SCAN can give a metal moments that are too large, or that the real one lacks, and can choose the wrong order."], "values": {"is_altermagnet": false, "largest_spin_moment_within_a_sphere_μB": 4.04}, "structure": {"cell": {"a": 2.858, "c": 10.532}, "sites": [["Mn", "1a", 0, 0, 0], ["Pt", "1d", 0.5, 0.5, 0.5], ["Pt", "2h", 0.5, 0.5, 0.172], ["Zn", "2g", 0, 0, 0.3363]], "relaxed_in": "r²SCAN", "starting_structure": "a calculated one from the Alexandria database"}, "ground_state": {"method": "r²SCAN", "program": "dft", "energy_above_hull_meV_per_atom": 2, "magnetic_order": "antiferromagnetic"}, "notes_on_the_results": {"notes": ["It isn't an altermagnet, since a translation takes one spin's atoms to the other's, which makes the two spins' bands the same at every k-point. None of the orders that were searched is one."]}}